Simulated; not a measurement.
{"formula": "Bi3Mn2O7", "space_group": "Cm", "property": "magnetic ordering temperature, exchange couplings and magnons", "method": {"name": "r²SCAN+U (U = 1.7 eV on Mn) fit to collinear orders' energies, with a classical Monte Carlo", "program": "The DFT code and UppASD 6.0.2", "known_error": "On oxides and fluorides with a U it was mostly too low, and came within a quarter of the measured ordering temperature for 7 of 9 in our first test but only 1 of 11 in a second, where it gave 0.1 to 2 times the measured one, and it was far too high for a ferromagnetic iodide."}, "notes": ["These values belong to the calculated collinear order, which may well not be the real one, and another order would have others.", "The couplings are from the energies of collinear orders, with the relaxed crystal held. 25 runs were made, in cells of up to 48 atoms. The k-meshes have 36 to 60 points.", "The Curie–Weiss temperature is much rougher than an ordering temperature, and can have the wrong sign where couplings compete.", "A coupling's neighbours are the number of such pairs that an atom of its first site has, on average.", "With a U the couplings and magnons may still be too strong. Classical spins order too low, which can hide that in the temperature.", "An element's sites are numbered as they come in the structure.", "The values leave out spin–orbit coupling.", "The remaining notes are on the crystal's structure and ground state.", "In our tests on oxides, the gap in r²SCAN with a U missed measured ones by 0.5 eV on average, and was about as often too wide as too narrow.", "r²SCAN+U can choose the wrong magnetic order, or give one to a crystal that really has none."], "caution": "Some of these results are doubtful; see the notes after them.", "structure": {"cell": {"a": 5.565, "b": 21.711, "c": 5.661, "beta": 88.67}, "sites": [["Bi", "2a", 0, 0, 0], ["Bi", "2a", 0.4276, 0, 0.4891], ["Bi", "4b", 0.4421, 0.1817, 0.5949], ["Bi", "4b", 0.4886, 0.3192, 0.0051], ["Mn", "4b", 0.4529, 0.4041, 0.542], ["Mn", "4b", 0.4749, 0.0977, 0.0751], ["O", "2a", 0.3764, 0, 0.1153], ["O", "2a", 1.0434, 0, 0.5953], ["O", "4b", 0.2576, 0.4137, 0.2479], ["O", "4b", 0.1621, 0.3875, 0.7845], ["O", "4b", 0.1707, 0.0948, 0.8973], ["O", "4b", 0.2989, 0.1, 0.3864], ["O", "4b", 0.3755, 0.2058, -0.0231], ["O", "4b", 0.5374, 0.3062, 0.6272]], "relaxed_in": "r²SCAN+U (U = 1.7 eV on Mn)", "starting_structure": "a calculated one from the Materials Project"}, "values": {"neel_temperature_K": 119, "mean_field_temperature_K": 253, "curie_weiss_temperature_K": 167, "model_keeps_the_order": true, "magnon_bandwidth_meV": 62, "fastest_magnon_speed_km_per_s": 4.1, "mean_spins_with_what_they_induce_μB": {"Mn1": 5.0, "Mn2": 4.0}, "chief_couplings": [{"pair": "Mn1–Mn2", "distance_Å": 3.79, "neighbours": 1, "spins": "parallel", "J_meV": 20.2}, {"pair": "Mn1–Mn2", "distance_Å": 3.88, "neighbours": 1, "spins": "parallel", "J_meV": 13.4}, {"pair": "Mn1–Mn2", "distance_Å": 3.98, "neighbours": 1, "spins": "parallel", "J_meV": 20.0}, {"pair": "Mn1–Mn2", "distance_Å": 4.24, "neighbours": 1, "spins": "parallel", "J_meV": 9.9}, {"pair": "Mn1–Mn1", "distance_Å": 4.16, "neighbours": 1, "spins": "opposed", "J_meV": -6.7}, {"pair": "Mn1–Mn1", "distance_Å": 5.66, "neighbours": 2, "spins": "parallel", "J_meV": -5.2}, {"pair": "Mn2–Mn2", "distance_Å": 4.24, "neighbours": 1, "spins": "opposed", "J_meV": -14.4}, {"pair": "Mn2–Mn2", "distance_Å": 5.57, "neighbours": 2, "spins": "parallel", "J_meV": -3.6}]}, "ground_state": {"method": "r²SCAN+U", "program": "dft", "energy_above_hull_meV_per_atom": 61, "magnetic_order": "antiferromagnetic"}, "notes_on_the_results": {"notes": ["They are fitted to E = −Σ J e·e over pairs of unit vectors, so a positive J favours parallel spins. There are 16 couplings, out to 7.2 Å, which take in those of longer bonds. Of the couplings, 8 are too small to tell from none, and taken as none. The fit has no separate term for 3 bonds within that reach, the shortest at 7.00 Å, so their couplings are either missing or taken in by others. The fit misses the energies by 1.5 meV per spin, where those energies span 76 meV per spin. With only 8 of the couplings it misses by 2.9, so the others may be standing in for something else, and the results are rough.", "All of one atom's couplings add up to: Mn1 +59.8, Mn2 +70.7 meV. In such a sum each counts as positive where it favours this order. In the model, parallel spins lie 11 meV per spin above this order, with the structure held.", "In the model this order is stable against every small turn, so no spiral, canting or other order lies lower.", "In one direction its order has next to no stiffness, since its layers or chains are hardly coupled or since couplings cancel, and a lone layer or chain of such spins never quite orders. So the Monte Carlo's figure is only an estimate: the temperature at which the order spreads across the finite sample that was simulated, or across one of its layers. Whether and where the real crystal orders would depend on its anisotropy and on quantum fluctuations, which are left out.", "The magnons are from linear spin-wave theory without anisotropy. The long waves' speed in the slowest direction couldn't be settled.", "With the same couplings, quantum spins that all had one S would have mean-field and Curie–Weiss temperatures (S + 1)/S times as large as these classical ones. But the model's moments differ in size, and if the real spins do too, no such factor holds.", "The remaining notes are on the crystal's structure and ground state.", "The crystal's relaxation moved far from the starting structure."]}, "run_times": {"this_property": ["r²SCAN+U single point, 25 runs (spin-polarised): from 33 s (24 atoms, 60 k-points) to 5.3 min (48 atoms, 36 k-points) on 16 vCPUs (Intel Xeon), summing to 36 min.", "UppASD, classical Heisenberg Monte Carlo temperature scan with the model's ground state and spin waves (4 spins and 14 couplings per cell, supercells of some thousands of spins): 29 s on 16 vCPUs (AMD EPYC).", "Together these used 9.7 vCPU-hours."]}}